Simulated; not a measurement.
{"formula": "Ca4Pd3Ge", "space_group": "Pmm2", "property": "optical response and colour of a metal", "method": {"name": "r²SCAN", "program": "dft", "known_error": "In our tests on 21 metals, its reflectance near 633 nm missed the measured one by 4 percentage points in the median, but by 19 to 28 in copper, TiN and AuAl₂, and in an earlier test by 38 in VN."}, "notes": ["The spectrum is that of independent particles, without local fields or spin–orbit coupling. The free electrons' damping isn't calculated, but taken as 0.1 eV. The transitions between bands are smeared by 0.1 eV, and their lifetimes, which would smooth peaks and dips, are left out.", "A reflectance is a flat surface's at normal incidence, and the colour is that of its mirror reflection in daylight. They and ε are means over polarisations. The film is free-standing and has that mean ε, and the sunlight is AM1.5G. The sphere is far smaller than the wavelength, and a value for a range is a mean over photon energy. The dip is the lowest clear local minimum from 390 to 750 nm, and its place is only rough.", "The lowest plasmon is taken as the first energy at which ε₁ rises through zero with an ε₂ under 2, or under 5 if that zero is sharp. The strongest peak of energy loss can lie far higher. Over 8 eV ε₁ often grazes zero, so the plasmon can be many eV wide, and another zero could have counted. Its energy hasn't been tested against measurement."], "structure": {"cell": {"a": 4.04, "b": 4.453, "c": 10.715}, "sites": [["Ca", "1a", 0, 0, 0], ["Ca", "1b", 0, 0.5, 0.2931], ["Ca", "1c", 0.5, 0, 0.5088], ["Ca", "1d", 0.5, 0.5, 0.781], ["Pd", "1a", 0, 0, 0.7203], ["Pd", "1b", 0, 0.5, 0.5676], ["Pd", "1c", 0.5, 0, 0.1981], ["Ge", "1d", 0.5, 0.5, 0.0867]], "relaxed_in": "r²SCAN", "starting_structure": "a calculated one from the Alexandria database"}, "values": {"unscreened_plasma_energy_of_free_electrons_eV": 3.24, "least_unscreened_plasma_energy_over_polarisations_eV": 1.6, "polarisation_of_plasmon_and_onset": "along a", "lowest_plasmon_eV": 10.49, "interband_onset_eV": null, "reflectance_percent": {"450 nm": 44, "550 nm": 50, "633 nm": 49, "650 nm": 50}, "permittivity_at_633_nm": {"ε1": -1.7, "ε2": 12}, "dip_in_reflectance": {"wavelength_nm": 600, "reflectance_percent": 47}, "interband_ε2": {"0.5 eV": 41, "0.75 eV": 39, "1 eV": 23, "1.25 eV": 20, "1.5 eV": 17, "2 eV": 11, "3 eV": 7.5, "5 eV": 4.4}, "plasmonic_quality_−ε1/ε2_at_633_nm": 0.15, "colour_CIELAB": {"L*": 76, "a*": -6, "b*": 5, "C*": 7}, "sunlight_absorbed_by_an_opaque_piece_percent": 46, "daylight_through_a_10_nm_film_percent": 35, "width_of_hyperbolic_range_eV": 0.06, "absorption_of_a_small_sphere_in_water_um2_per_um3": {"400 to 700 nm": 27, "700 to 1350 nm": 7.7}, "mean_interband_ε2_from_800_to_2500_nm": 28}, "ground_state": {"method": "r²SCAN", "program": "dft", "energy_above_hull_meV_per_atom": 55, "magnetic_order": "none"}, "notes_on_the_results": {"notes": ["The free electrons' plasma energy is 3.24 eV (3.9 along a, 3.7 along b and 1.6 along c). The plasmon is given for light polarised along a, where the crystal conducts best. That polarisation's ε₁ first rises through zero at 1.88 eV, but with an ε₂ of 8.8 that is too damped to count as a plasmon. The lowest zero that is sharp, or has little loss, is the plasmon at 10.49 eV.", "Up to 8 eV, the mean ε₂ of the transitions between bands has a local peak of 48 at 0.6 eV. For light polarised along a, the ε₂ of the transitions between bands is already over 1 at 0.3 eV, the lowest energy that is looked at, so no onset is given. A clear window, in which it stays under 1 just above the plasmon, is looked for only where the plasmon lies under 5 eV.", "At 633 nm, by axis, ε is 1.0 + 9.2i along a, −7.4 + 11i along b and 1.2 + 15i along c. Depending on the polarisation, it reflects 39% along a, 61% along b and 47% along c, a contrast of 23 points by the unrounded values.", "The absorption of a small sphere of it in water has no strong, clear peak between 0.5 and 5 eV, but rises to 90 μm² per μm³ by 5 eV. The sphere's plasmon needs ε₁ near −3.5 and a small ε₂.", "From 0.38 eV to 0.44 eV the crystal is hyperbolic: ε₁ is negative for one polarisation and positive for another, and in both larger in size than ε₂. The loss matters least at 0.40 eV, where ε is −68 + 44i along a, −35 + 66i along b and 34 + 33i along c. Its lower end is set by the positive ε₁, and just beyond it ε is 32 + 32i along c. Its upper end is set by the positive ε₁, and just beyond it ε is 37 + 38i along c."]}, "run_times": {"this_property": ["r²SCAN single point with independent-particle optics (8 atoms, 294 k-points, 147-point k-mesh for the optics, 144 bands, k·p interpolation between the k-points): 1.9 min on 4 vCPUs (AMD EPYC)."]}}